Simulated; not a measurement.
{"formula": "Tl2PaTaO6", "space_group": "Fm-3m", "property": "spin–orbit splittings at the band edges", "method": {"name": "r²SCAN with spin–orbit coupling", "program": "dft", "known_error": "In our tests on 11 semiconductors with no atom heavier than tellurium, r²SCAN's split-off energies were typically 5% under the measured ones (in Carrier and Wei, arXiv:cond-mat/0403409), while its gaps are usually too narrow, and its spin splittings have had only one test against measurement (Sakano et al., arXiv:1205.3005)."}, "notes": ["The bands, and so the gap, were made self-consistent with spin–orbit coupling, with no atom moved.", "The crystal has an inversion, which with time reversal keeps every level twofold, so no band's spins are split.", "The remaining notes are on the crystal's structure and ground state.", "Few compounds of Pa have been made, so a missing competing phase is likelier than usual.", "Where empty 5f levels set the gap, that in r²SCAN can be far narrower than a hybrid functional's, and we haven't tested it against measurement.", "With spin–orbit coupling a gap in r²SCAN is usually too narrow, so it needn't be nearer the real one than the gap without."], "structure": {"cell": {"a": 8.416}, "sites": [["Tl", "8c", 0.25, 0.25, 0.25], ["Pa", "4a", 0, 0, 0], ["Ta", "4b", 0.5, 0.5, 0.5], ["O", "24e", 0.2618, 0, 0]], "relaxed_in": "r²SCAN", "starting_structure": "a calculated one from the Alexandria database"}, "values": {"r²SCAN_gap_without_the_coupling_eV": 2.11, "r²SCAN_gap_with_the_coupling_eV": 1.98, "valence_top_at": "X", "conduction_bottom_at": "L", "valence_spin_splitting_meV": 0, "valence_spin_splitting_coefficient_α_eV_Å": 0, "conduction_spin_splitting_meV": 0, "conduction_spin_splitting_coefficient_α_eV_Å": 0}, "ground_state": {"method": "r²SCAN", "program": "dft", "energy_above_hull_meV_per_atom": 29, "magnetic_order": "none"}, "notes_on_the_results": {"notes": ["Without the coupling, the conduction edge at L has three levels within 218 meV. With it, the second pair of levels there lies 276 meV higher than the first, and the third 624 meV higher. The closest fit to one threefold level has a split-off energy of 453 meV, with the reverse of the coupling's sign in p orbitals. That doesn't count as a value, since they may be unrelated f levels of Pa.", "Without the coupling, the valence edge isn't a threefold level that lies clear of the other bands, so it gets no split-off energy."]}, "run_times": {"this_property": ["r²SCAN+SOC single point with band energies (10 atoms, 4×4×4 k-mesh, with a search for the band edges over many further k-points): 9 s on 16 vCPUs (Intel Xeon)."]}}